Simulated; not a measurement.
{"material": "amorphous Ge₁₉Se₄₇S₂₂Te₁₂", "nominal_atomic_percent": {"Ge": 19.0, "S": 22.0, "Se": 47.0, "Te": 12.0}, "how_its_cells_were_made": "A learned potential (a NEP) cooled 6 melts of about 100 atoms (starting temperature 1200 K) at 0.7 K/ps, under 0.3 GPa, and another, PET-MAD, annealed them. VASP, in r²SCAN+rVV10 without spin, then relaxed each glass's atoms and volume at 0 K. The melts were cooled under a load, which was chosen to bring six trial glasses near their measured densities. So fast a quench leaves more disorder than a real glass has, and the composition may really crystallise or unmix.", "cell": "Number 3 of 6. One cell's values scatter about the glass's.", "atoms_in_the_cell": {"Ge": 19, "S": 22, "Se": 47, "Te": 12}, "structure": {"method": "A learned potential's quench, last relaxed in r²SCAN+rVV10 by our DFT code.", "cubic_cell_side_angstrom": 14.411, "positions_angstrom": {"Ge": [[4.63, 14.2, 10.28], [2.18, 9.42, 5.11], [11.32, 7.97, 5.82], [5.03, 3.55, 5.94], [5.43, 8.8, 12.51], [0.55, 13.86, 13.82], [7.05, 14.08, 0.71], [5.51, 1.61, 3.21], [9.94, 4.56, 12.49], [1.47, 6.54, 12.53], [1.99, 5.79, 5.85], [8.07, 7.03, 0.06], [13.88, 11.83, 12.05], [9.03, 1.4, 12.76], [8.9, 9.49, 6.97], [7.81, 0.97, 9.41], [11.56, 9.55, 10.34], [2.44, 12.12, 9.71], [6.86, 0.4, 6.06]], "S": [[4.36, 9.41, 14.33], [3.08, 4.11, 6.88], [10.67, 1.63, 14.25], [9.21, 11.25, 8.34], [10.91, 2.65, 3.67], [3.28, 9.89, 3.2], [9.97, 7.64, 7.58], [6.69, 9.17, 7.11], [5.61, 12.37, 0.91], [3.93, 8.37, 10.84], [13.85, 3.63, 2.18], [7.67, 14.06, 12.97], [4.99, 3.73, 3.73], [5.02, 1.72, 11.35], [2.99, 7.74, 6.37], [1.0, 11.66, 13.66], [8.04, 3.42, 12.81], [6.59, 13.5, 9.44], [13.23, 13.94, 12.39], [0.11, 5.6, 7.09], [7.52, 1.09, 4.06], [4.9, 1.39, 6.53]], "Se": [[8.71, 1.23, 7.26], [6.78, 4.81, 6.93], [1.53, 3.61, 2.78], [11.38, 11.31, 8.68], [6.82, 7.94, 9.01], [11.99, 11.34, 1.51], [12.96, 12.81, 4.57], [9.93, 9.68, 4.79], [6.59, 11.72, 4.09], [2.86, 11.36, 6.32], [8.15, 9.08, 1.25], [6.49, 12.48, 6.37], [14.36, 9.27, 4.31], [3.9, 14.35, 3.79], [2.8, 14.25, 8.73], [6.05, 1.81, 0.93], [3.54, 7.53, 0.91], [11.78, 3.06, 12.97], [10.11, 5.04, 10.15], [1.99, 5.83, 3.49], [3.78, 12.43, 11.67], [6.77, 6.85, 12.49], [13.75, 6.54, 13.5], [0.35, 3.27, 11.04], [11.98, 5.99, 4.76], [13.48, 8.76, 6.54], [12.26, 10.18, 12.53], [5.39, 9.73, 3.95], [0.38, 12.55, 3.16], [3.36, 5.8, 13.79], [6.67, 10.7, 11.74], [13.08, 7.98, 9.38], [2.33, 0.74, 12.88], [3.55, 10.48, 8.39], [0.15, 11.47, 9.81], [8.81, 10.09, 12.46], [1.93, 8.72, 11.71], [9.02, 13.67, 1.95], [0.08, 3.43, 7.63], [1.57, 5.24, 10.51], [9.54, 8.48, 10.84], [6.22, 2.72, 9.77], [12.97, 2.92, 4.22], [7.11, 5.65, 1.76], [12.21, 2.9, 7.17], [9.87, 0.9, 10.59], [10.29, 6.4, 13.95]], "Te": [[5.23, 6.06, 8.61], [1.04, 2.84, 13.47], [0.0, 13.93, 6.41], [3.55, 13.54, 1.42], [12.6, 5.61, 10.27], [9.92, 5.09, 3.44], [8.06, 7.47, 3.36], [10.21, 12.35, 0.04], [11.64, 8.74, 1.75], [12.64, 0.56, 8.13], [0.15, 0.36, 1.82], [14.13, 7.76, 1.43]]}}, "density": {"method": "The volume that VASP's r²SCAN+rVV10 gave after the learned potential's quench.", "known_error": "It was about 4% under the measured density in 32 chalcogenide glasses and films.", "g_per_cm3": 4.07}, "thermal_conductivity": {"method": "Calculated by the harmonic theory of Allen and Feldman, in r²SCAN+rVV10 without spin, by our plane-wave PAW DFT code. That relaxed the cell's atoms again at its volume, to 0.003 eV/Å, and found its force constants by perturbation theory, at 300 eV and Γ. They were interpolated to 4×4×4 wavevectors, with the long-ranged forces of the Born charges. A mode's diffusivity sums its couplings to the others by the heat flux, and we gave that sum's delta function a Gaussian's standard deviation of 0.42 meV, which is four spacings of the lower half of the modes. The modes have Bose–Einstein statistics, and the structure is frozen at every temperature. Anharmonicity, the long free paths of sound waves, any electrons' heat and a film's interfaces are left out.", "known_error": "It usually reads low, and it failed its check on changes. For about 35 chalcogenide glasses and films at room temperature, it gave a median of about 0.75 of the measured value, and 0.6 to 1.15 for eight in ten. Most bulk selenides read about 0.7, as did Ge₂Sb₂Te₅, the best-measured film, while one laboratory's films and two Te-rich glasses mostly read high. It followed the changes among bulk Ge–Ga–Se glasses, but among like tellurides it did worse than assuming none. Other temperatures are unchecked, and many such glasses soften or crystallise below 600 K.", "at_300_k_w_per_m_k": 0.142, "along_x_y_and_z_at_300_k_w_per_m_k": [0.146, 0.139, 0.14], "by_temperature_w_per_m_k": {"100 K": 0.129, "150 K": 0.136, "200 K": 0.139, "250 K": 0.141, "300 K": 0.142, "400 K": 0.143, "500 K": 0.143, "600 K": 0.143}}, "dielectric_response": {"method": "Perturbation theory in r²SCAN+rVV10 by our DFT code, on one shifted k-point, with the ions' part from the harmonic modes at Γ. One soft mode can dominate that part in a cell.", "known_error": "These weren't checked against measurements, and defect levels in a quenched cell's gap can inflate them. In 99 chalcogenide cells the electronic constant was a median 6% above that of a method in VASP, and the static one 9%. In this cell, the program warned that the k-points may be too few for this response.", "electronic_dielectric_constant": 7.3, "static_dielectric_constant": 10.0, "mean_born_charges_e": {"Ge": 2.59, "S": -1.3, "Se": -0.6, "Te": 0.65}}, "run_times": ["r²SCAN+rVV10 relaxation, perturbation theory with a field and Allen–Feldman sums in our DFT code (100 atoms): 896 s on 16 vCPUs (AMD EPYC)."]}